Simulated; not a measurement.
{"formula": "NaHfO(AsO4)", "space_group": "C2/c", "property": "electric field gradients and quadrupole couplings", "method": {"name": "r²SCAN", "program": "dft", "known_error": "In our tests on 74 crystals, 83 quadrupole couplings of various elements lay typically 10% from the measured ones, and within 25% four times in five, though small ones can be far off."}, "notes": ["The gradients are for atoms at rest. Vzz is the tensor's principal value of largest size. A coupling is the size of eQVzz/h, for the isotope's tabulated quadrupole moment Q (Stone, IAEA, INDC(NDS)-0833, 2021). A site's number counts its element's sites in the structure's order.", "Spin–orbit coupling is left out, which can move the gradients at and beside Hf. In our tests it moved some heavy elements' by next to nothing, and Bi's in Bi₂Se₃ by over half.", "The remaining notes are on the crystal's structure and ground state.", "The gap in r²SCAN is typically 20 to 30% too narrow, by our tests."], "structure": {"cell": {"a": 6.979, "b": 8.991, "c": 7.497, "beta": 114.52}, "sites": [["Na", "4e", 0, 0.3248, 0.25], ["Hf", "4a", 0, 0, 0], ["As", "4e", 0, 0.6771, 0.25], ["O", "4e", 0, 0.0752, 0.25], ["O", "8f", 0.0991, 0.2161, 0.6228], ["O", "8f", 0.1818, 0.4375, 0.9094]], "relaxed_in": "r²SCAN", "starting_structure": "a calculated one from the Alexandria database"}, "values": {"sites": {"Na": {"Vzz_1e21_V_per_m2": -1.62, "asymmetry": 0.76, "isotope": "23Na", "quadrupole_coupling_size_MHz": 4.08, "highest_NQR_line_MHz": 2.22}, "Hf": {"Vzz_1e21_V_per_m2": -49.5, "asymmetry": 0.18, "isotope": "177Hf", "quadrupole_coupling_size_MHz": 4037, "highest_NQR_line_MHz": 862}, "As": {"Vzz_1e21_V_per_m2": -1.68, "asymmetry": 0.42, "Vzz_axis": "along b", "isotope": "75As", "quadrupole_coupling_size_MHz": 12.7, "highest_NQR_line_MHz": 6.52}, "O1": {"Vzz_1e21_V_per_m2": -1.43, "asymmetry": 0.22, "isotope": "17O", "quadrupole_coupling_size_MHz": 0.885, "highest_NQR_line_MHz": 0.263}, "O2": {"Vzz_1e21_V_per_m2": 13.0, "asymmetry": 0.13, "isotope": "17O", "quadrupole_coupling_size_MHz": 8.02, "highest_NQR_line_MHz": 2.4}, "O3": {"Vzz_1e21_V_per_m2": 12.7, "asymmetry": 0.11, "isotope": "17O", "quadrupole_coupling_size_MHz": 7.86, "highest_NQR_line_MHz": 2.35}}}, "ground_state": {"method": "r²SCAN", "program": "dft", "energy_above_hull_meV_per_atom": 0, "magnetic_order": "none"}, "notes_on_the_results": {"notes": ["By Löwdin's projections, As's p orbital along the axis of Vzz holds 0.67 electrons, and the two across it 0.66 each on average. These counts move charge from anions to cations, so they compare only between sites with like neighbours, and to about 0.03 electron. In our tests an imbalance of under 0.2 electron followed the gradient poorly."]}, "run_times": {"this_property": ["r²SCAN single point with electric field gradients (16 atoms, 175 k-points): 7 s on 16 vCPUs (AMD EPYC).", "r²SCAN single point (16 atoms, 175 k-points): 13 s on 16 vCPUs (Intel Xeon).", "Together these used 5.3 vCPU-minutes."]}}